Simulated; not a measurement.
{"formula": "AcCuZr2N4", "space_group": "Cmcm", "property": "band gap", "method": {"name": "HSE06, without phonons or spin–orbit coupling, but for the values that name the coupling", "program": "dft", "known_error": "In our tests on nine compounds of Cu with an early transition metal, HSE06 was usually too wide, by 0.3 eV on average, and in two such oxides of Ag it was within 0.25."}, "notes": ["The change that spin–orbit coupling makes to the gap is from HSE06 made self-consistent with it.", "Coordinates of k are in the reciprocal axes of the conventional cell."], "structure": {"cell": {"a": 3.372, "b": 11.199, "c": 11.316}, "sites": [["Cu", "4c", 0, 0.1645, 0.25], ["Ac", "4c", 0, 0.8987, 0.25], ["Zr", "8f", 0, 0.3646, 0.5558], ["N", "4a", 0, 0, 0], ["N", "4c", 0, 0.5647, 0.25], ["N", "8f", 0, 0.2624, 0.1045]], "relaxed_in": "r²SCAN", "starting_structure": "a calculated one from the Alexandria database"}, "values": {"band_gap_eV": 0.83, "gap_type": "indirect", "valence_top_at": "Γ", "conduction_bottom_at": "zone-boundary point k = (0, 1, 0)", "least_direct_gap_eV": 0.88, "least_direct_gap_at": "zone-boundary point k = (0, 1, 0)", "band_gap_with_spin_orbit_eV": 0.83, "least_direct_gap_with_spin_orbit_eV": 0.87}, "ground_state": {"method": "r²SCAN", "program": "dft", "energy_above_hull_meV_per_atom": 2, "band_gap_eV": 0.32, "band_gap_with_spin_orbit_eV": 0.32, "magnetic_order": "none"}, "run_times": {"this_property": ["HSE06 single point with band energies (16 atoms, 96 k-points, bands at 2 k-points): 52 s on 32 vCPUs (Intel Xeon).", "HSE06 single point with band energies (16 atoms, 24 k-points, bands at 1 k-point): 11 s on 16 vCPUs (Intel Xeon).", "HSE06 single point (16 atoms, 96 k-points): 44 s on 16 vCPUs (Intel Xeon).", "HSE06+SOC single point with band energies (16 atoms, 24 k-points, bands at 1 k-point): 7.0 min on 32 vCPUs (Intel Xeon).", "Together these used 4.4 vCPU-hours."]}}